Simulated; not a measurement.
{"material": "amorphous SiO₂/largely crystalline HfO₂ with an oxide layer of 50% Li and 50% Nb", "family": "dipole layers between amorphous silica and largely crystalline hafnia", "design": {"dopant": "Li", "codopant": "Nb", "share": 50}, "added_cations_1e14_per_cm2": {"Li": 3.63, "Nb": 3.63}, "method": "Learned potentials made this structure. NEP89 quenched the two films, and PET-MAD relaxed them, and then, with every mass set to 25 u, melted the middle of the stack at 5000 K, held it at 3200 K for 4.5 ps, cooled it to 1400 K in 9 ps and then to 100 K, and relaxed it. r²SCAN at 500 eV (PAW, Γ point, dipole correction) then relaxed it for up to 12 steps, towards 0.12 eV/Å. Atoms tagged 0 stayed where the potentials put them, and those tagged 2 moved as one body. The undoped stacks' and crystalline oxides' values were calculated beforehand in the DFT code, with the same PAW files. A threshold shift is the vacuum step of a blank, which is the same stack with a layer of HfO₂, less this stack's.", "check_against_measurements": "This method missed its check: for six elements, differences between mean shifts were 0.32 V off, where 0.25 was allowed and predicting no change gives 0.44. That supports a large change's direction, and not its size. The other quantities are unchecked. No measured shift was compared for Li. No measured shift was compared for Nb.", "limits": "There is no silicon channel, gate metal or fixed charge, and the layer was put at the interface by hand. The potentials have no explicit long-range electrostatics. PET-MAD's energies favour large dipoles more than r²SCAN's do, so it probably exaggerates differences between layers. The slab's free faces can set its gap. The melt's height is fixed by an assumed volume for each oxide, which the added thickness mostly repeats.", "note": "This is one small glass. Its step scatters from glass to glass by 0.6 to 1.2 V, depending on the layer, so only the mean of many is a prediction. A state's shares are as the DFT code divides it among the atoms, and another division would give other shares.", "zero_of_the_shifts": "The blank only adds HfO₂ to HfO₂, which should shift nothing, yet its vacuum step lies 0.26 ± 0.05 V from that of the stack with no layer, for an unknown cause. So the zero of these shifts is unsure by about that much, and those from the blank were mostly more negative than the measured ones.", "threshold_shift_of_all_cells_V": {"mean": -0.575, "standard_error": 0.079, "cells": 125, "mean_from_the_stack_with_no_layer": -0.315}, "r2SCAN": {"vacuum_step_hafnia_less_silica_eV": -0.967, "slab_gap_eV": 3.594, "highest_filled_state_shares": {"O": 0.95, "Si": 0.0, "Hf": 0.05, "Nb": 0.0, "Li": 0.0}, "lowest_empty_state_shares": {"O": 0.34, "Si": 0.01, "Hf": 0.1, "Nb": 0.55, "Li": 0.0}, "threshold_shift_V": -0.178, "largest_force_left_eV_per_angstrom": 0.116, "dopants": {"Li": {"effective_coordination_number": 3.04, "oxygen_bond_angstrom": 1.968, "share_of_its_oxygens_on_Si": 0.62, "share_of_its_oxygens_on_Hf": 0.54}, "Nb": {"effective_coordination_number": 4.05, "oxygen_bond_angstrom": 1.885, "share_of_its_oxygens_on_Si": 0.42, "share_of_its_oxygens_on_Hf": 0.47}}, "Si_O_Si_bridges": 40, "oxygens_on_one_Si": 16, "O_O_bonds": 0}, "structure_from_the_learned_potentials": {"cell_angstrom": [10.5, 10.5, 29.0], "elements": "O O O O O O O O O Si O O Si Si O Si Si Si O O O O O O O Si O O O O O Si O O O O O O O O O O Si Si Si O Si O O O Si O O O Si Si O O Si Si Si O Si O Si Si O O Si O Si Si O Hf O O Hf Hf Hf O O Hf Hf O O O O Hf O O O O Hf Hf Hf Hf Hf O O O O Hf Hf O O O Hf O Hf O O O Hf Hf O O Hf O O Hf O Hf O O O Hf Hf O O O O O O Hf O O O O O O O O O O O Nb Li O Li O O O Nb Nb O Li O O O O O Li O Nb", "tags": "01101110110101000101001000100111001000011100110111111101000100000100111121112212122111121122111111222112222212221121222222121221111122122212111111111111111111111111", "positions_angstrom": [[2.528, 2.356, 7.936], [2.691, 7.997, 11.004], [9.042, 9.818, 11.393], [9.384, 2.866, 5.663], [2.556, 2.043, 12.297], [7.846, 2.116, 15.669], [9.409, 8.334, 13.872], [5.701, 1.542, 8.322], [3.893, 2.356, 10.122], [1.507, 7.521, 10.054], [9.777, 0.232, 5.933], [1.145, 6.036, 10.484], [1.121, 2.605, 8.71], [9.642, 9.674, 12.908], [4.651, 5.591, 5.394], [5.046, 5.304, 8.548], [5.757, 1.38, 6.709], [9.166, 9.01, 9.905], [10.267, 6.33, 7.749], [7.125, 1.922, 13.188], [6.161, 8.542, 8.051], [0.676, 4.146, 8.554], [3.828, 9.159, 12.985], [8.3, 8.687, 6.382], [2.06, 7.514, 8.534], [2.782, 2.344, 6.318], [3.149, 10.455, 10.724], [6.246, 7.569, 5.608], [6.214, 5.723, 7.516], [9.545, 6.3, 12.115], [0.1, 8.306, 10.167], [10.458, 5.272, 11.248], [2.756, 3.814, 5.63], [6.211, 10.37, 6.234], [6.354, 2.282, 10.894], [10.495, 1.789, 7.869], [9.468, 9.701, 8.388], [2.093, 6.323, 6.224], [4.251, 1.66, 6.096], [5.262, 8.873, 10.662], [1.303, 1.878, 10.132], [7.766, 8.122, 9.922], [6.706, 8.83, 6.554], [8.045, 3.649, 6.25], [3.796, 9.111, 11.358], [7.279, 4.379, 12.434], [3.29, 5.213, 6.212], [4.859, 6.181, 15.288], [0.732, 9.938, 13.001], [5.259, 6.591, 9.576], [2.742, 1.489, 10.801], [5.613, 4.026, 9.284], [4.874, 3.38, 12.971], [7.472, 5.314, 15.244], [1.117, 7.121, 7.263], [6.318, 3.035, 12.342], [1.428, 1.684, 5.669], [7.371, 4.934, 5.422], [9.78, 4.975, 8.515], [7.509, 1.091, 14.472], [6.162, 5.963, 5.911], [6.855, 2.518, 6.273], [9.676, 9.382, 6.817], [8.59, 4.231, 7.69], [10.389, 1.69, 6.237], [6.128, 7.991, 9.571], [3.717, 4.89, 7.742], [0.492, 8.458, 6.572], [6.174, 5.738, 16.151], [9.361, 4.905, 10.076], [5.406, 2.484, 9.608], [4.951, 0.532, 15.939], [3.546, 9.111, 23.606], [4.215, 4.176, 18.463], [7.2, 5.351, 19.912], [2.96, 3.935, 16.906], [1.797, 2.71, 23.176], [1.798, 7.959, 23.174], [2.798, 5.934, 15.9], [7.049, 6.67, 23.543], [1.928, 1.022, 14.702], [3.546, 5.295, 22.076], [5.298, 7.958, 23.175], [3.427, 2.521, 19.24], [2.738, 4.467, 14.437], [0.355, 2.872, 19.543], [8.367, 1.905, 18.726], [0.051, 0.045, 22.075], [3.445, 0.096, 19.92], [9.42, 7.358, 16.672], [0.045, 3.861, 23.6], [5.296, 9.425, 21.786], [9.86, 4.776, 16.13], [3.358, 7.266, 19.396], [6.891, 7.171, 19.22], [1.697, 1.401, 19.49], [7.11, 2.736, 17.387], [5.742, 4.292, 16.864], [0.048, 6.671, 23.542], [3.549, 1.421, 23.548], [1.798, 4.174, 21.784], [5.128, 1.096, 19.463], [2.382, 9.466, 14.458], [8.8, 9.429, 21.782], [1.8, 1.448, 21.594], [8.801, 6.7, 21.588], [8.797, 2.708, 23.169], [0.048, 9.112, 23.6], [9.13, 3.696, 19.608], [7.045, 3.859, 23.596], [5.294, 1.446, 21.588], [7.049, 1.419, 23.539], [8.729, 10.365, 19.085], [10.414, 6.997, 18.521], [5.297, 6.697, 21.591], [0.709, 9.412, 15.866], [5.296, 2.709, 23.17], [8.797, 4.178, 21.781], [8.803, 1.449, 21.586], [0.047, 5.294, 22.074], [1.8, 6.696, 21.591], [7.048, 0.043, 22.074], [0.065, 0.089, 19.853], [3.548, 3.862, 23.602], [3.65, 6.3, 17.689], [7.047, 5.294, 22.074], [3.548, 0.044, 22.08], [1.544, 7.93, 18.864], [3.585, 5.35, 19.965], [8.697, 8.193, 19.096], [5.127, 8.074, 19.254], [1.766, 1.211, 17.465], [1.8, 9.423, 21.782], [8.799, 7.961, 23.171], [6.887, 0.005, 19.915], [3.547, 6.669, 23.546], [0.048, 1.42, 23.546], [5.295, 4.176, 21.78], [6.243, 0.184, 14.963], [7.048, 9.11, 23.599], [10.206, 5.45, 19.743], [8.696, 10.093, 17.078], [5.656, 0.859, 17.427], [8.835, 0.169, 14.06], [5.857, 2.966, 19.018], [9.501, 8.97, 15.791], [1.013, 1.364, 13.125], [9.796, 5.548, 14.396], [5.123, 7.639, 13.806], [2.15, 7.441, 14.752], [6.889, 7.16, 13.262], [3.891, 9.822, 15.77], [2.125, 2.28, 16.048], [2.811, 4.009, 12.587], [8.585, 4.211, 17.666], [4.656, 3.6, 14.855], [0.465, 3.183, 15.796], [0.804, 4.195, 12.136], [0.849, 5.79, 16.991], [3.44, 5.216, 11.555], [6.655, 6.731, 17.328], [0.35, 6.914, 13.667], [4.196, 1.95, 15.652], [8.059, 5.846, 13.335]]}, "structure_after_r2SCAN": {"cell_angstrom": [10.5, 10.5, 29.0], "elements": "O O O O O O O O O Si O O Si Si O Si Si Si O O O O O O O Si O O O O O Si O O O O O O O O O O Si Si Si O Si O O O Si O O O Si Si O O Si Si Si O Si O Si Si O O Si O Si Si O Hf O O Hf Hf Hf O O Hf Hf O O O O Hf O O O O Hf Hf Hf Hf Hf O O O O Hf Hf O O O Hf O Hf O O O Hf Hf O O Hf O O Hf O Hf O O O Hf Hf O O O O O O Hf O O O O O O O O O O O Nb Li O Li O O O Nb Nb O Li O O O O O Li O Nb", "tags": "01101110110101000101001000100111001000011100110111111101000100000100111121112212122111121122111111222112222212221121222222121221111122122212111111111111111111111111", "positions_angstrom": [[2.528, 2.356, 7.936], [2.697, 7.989, 11.002], [9.064, 9.781, 11.399], [9.384, 2.866, 5.663], [2.566, 2.006, 12.305], [7.9, 2.054, 15.671], [9.455, 8.279, 13.874], [5.701, 1.542, 8.322], [3.9, 2.356, 10.138], [1.519, 7.504, 10.054], [9.777, 0.232, 5.933], [1.177, 6.014, 10.472], [1.121, 2.605, 8.71], [9.666, 9.623, 12.917], [4.651, 5.591, 5.394], [5.046, 5.304, 8.548], [5.757, 1.38, 6.709], [9.176, 8.991, 9.904], [10.267, 6.33, 7.749], [7.169, 1.88, 13.183], [6.161, 8.542, 8.051], [0.676, 4.146, 8.554], [3.839, 9.138, 12.981], [8.3, 8.687, 6.382], [2.06, 7.514, 8.534], [2.782, 2.344, 6.318], [3.155, 10.443, 10.711], [6.246, 7.569, 5.608], [6.214, 5.723, 7.516], [9.589, 6.265, 12.121], [0.1, 8.27, 10.151], [10.501, 5.245, 11.247], [2.756, 3.814, 5.63], [6.211, 10.37, 6.234], [6.381, 2.26, 10.878], [10.495, 1.789, 7.869], [9.468, 9.701, 8.388], [2.093, 6.323, 6.224], [4.251, 1.66, 6.096], [5.265, 8.872, 10.653], [1.312, 1.872, 10.126], [7.772, 8.109, 9.913], [6.706, 8.83, 6.554], [8.045, 3.649, 6.25], [3.802, 9.104, 11.357], [7.314, 4.338, 12.427], [3.29, 5.213, 6.212], [4.907, 6.108, 15.296], [0.753, 9.907, 13.007], [5.264, 6.588, 9.575], [2.746, 1.476, 10.803], [5.607, 4.022, 9.281], [4.91, 3.316, 12.962], [7.515, 5.245, 15.234], [1.117, 7.121, 7.263], [6.36, 2.992, 12.338], [1.428, 1.684, 5.669], [7.371, 4.934, 5.422], [9.78, 4.975, 8.515], [7.535, 1.041, 14.472], [6.162, 5.963, 5.911], [6.855, 2.518, 6.273], [9.676, 9.382, 6.817], [8.59, 4.231, 7.69], [10.389, 1.69, 6.237], [6.133, 7.989, 9.57], [3.717, 4.89, 7.742], [0.492, 8.458, 6.572], [6.221, 5.659, 16.153], [9.385, 4.895, 10.08], [5.412, 2.48, 9.611], [4.985, 0.483, 15.96], [3.596, 9.06, 23.632], [4.272, 4.107, 18.483], [7.253, 5.289, 19.925], [3.004, 3.881, 16.936], [1.847, 2.66, 23.201], [1.847, 7.908, 23.199], [2.844, 5.874, 15.911], [7.098, 6.619, 23.568], [1.967, 0.974, 14.718], [3.596, 5.244, 22.101], [5.347, 7.908, 23.2], [3.482, 2.466, 19.276], [2.786, 4.392, 14.457], [0.398, 2.813, 19.593], [8.433, 1.846, 18.747], [0.1, -0.005, 22.1], [3.494, 0.039, 19.949], [9.469, 7.287, 16.683], [0.094, 3.81, 23.625], [5.345, 9.375, 21.812], [9.89, 4.756, 16.137], [3.446, 7.203, 19.392], [6.975, 7.099, 19.208], [1.746, 1.352, 19.516], [7.182, 2.671, 17.402], [5.798, 4.214, 16.86], [0.098, 6.621, 23.568], [3.598, 1.37, 23.574], [1.847, 4.124, 21.81], [5.179, 1.03, 19.483], [2.42, 9.42, 14.483], [8.849, 9.379, 21.808], [1.849, 1.397, 21.62], [8.85, 6.65, 21.613], [8.847, 2.658, 23.194], [0.098, 9.062, 23.625], [9.177, 3.643, 19.635], [7.094, 3.808, 23.621], [5.343, 1.396, 21.614], [7.098, 1.369, 23.564], [8.786, 10.301, 19.112], [10.49, 6.937, 18.54], [5.347, 6.647, 21.616], [0.752, 9.337, 15.875], [5.345, 2.658, 23.195], [8.846, 4.127, 21.806], [8.852, 1.399, 21.612], [0.096, 5.244, 22.099], [1.849, 6.646, 21.616], [7.097, -0.008, 22.099], [0.116, 0.042, 19.877], [3.597, 3.811, 23.627], [3.718, 6.245, 17.693], [7.096, 5.244, 22.099], [3.597, -0.007, 22.105], [1.616, 7.859, 18.882], [3.664, 5.298, 19.983], [8.772, 8.132, 19.112], [5.219, 8.004, 19.251], [1.808, 1.188, 17.486], [1.85, 9.372, 21.808], [8.848, 7.911, 23.196], [6.944, -0.045, 19.938], [3.596, 6.619, 23.571], [0.097, 1.369, 23.571], [5.344, 4.125, 21.805], [6.26, 0.152, 14.958], [7.097, 9.06, 23.624], [10.265, 5.396, 19.765], [8.769, 10.031, 17.11], [5.695, 0.773, 17.442], [8.843, 0.1, 14.068], [5.912, 2.893, 19.018], [9.535, 8.908, 15.804], [1.042, 1.312, 13.151], [9.836, 5.504, 14.394], [5.155, 7.571, 13.816], [2.203, 7.384, 14.754], [6.936, 7.118, 13.286], [3.929, 9.767, 15.783], [2.154, 2.249, 16.06], [2.861, 3.974, 12.597], [8.639, 4.148, 17.681], [4.697, 3.535, 14.858], [0.504, 3.166, 15.808], [0.861, 4.169, 12.124], [0.907, 5.735, 16.998], [3.488, 5.202, 11.594], [6.721, 6.652, 17.323], [0.397, 6.867, 13.681], [4.231, 1.9, 15.674], [8.099, 5.8, 13.342]]}, "run_times": ["melt and quench of 2 cells with the learned potential PET-MAD, 64 runs (164 atoms): 2,127 to 5,883 s each on 4 vCPUs (AMD EPYC, Intel Xeon).", "r²SCAN relaxation, 125 runs (164 atoms): 100 to 627 s each on 16 vCPUs (AMD EPYC, Intel Xeon).", "HSE06 single point, 4 runs (164 atoms): 667 to 823 s each on 16 vCPUs (AMD EPYC, Intel Xeon)."]}